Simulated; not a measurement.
{"formula": "Co5Ni", "space_group": "Cmmm", "property": "electric field gradients and quadrupole couplings", "method": {"name": "r²SCAN", "program": "our DFT code", "known_error": "In our tests on 74 crystals, none a known magnet or with a U, 83 quadrupole couplings lay typically 10% from the measured ones, but small ones can be far off, and in four salts with nearly degenerate d orbitals Fe's Mössbauer splittings were mostly 1.6 to 3 times too large."}, "notes": ["The gradients are for atoms at rest. Vzz is the tensor's principal value of largest size. A coupling is the size of eQVzz/h, for the isotope's tabulated quadrupole moment Q (Stone, IAEA, INDC(NDS)-0833, 2021). A site's number counts its element's sites in the structure's order.", "The gradient at Ni is less sure than the known error says. In our repeats of gradients over 0.3 × 10²¹ V/m² that passed our other checks, our DFT code's and VASP's sizes differed by over a quarter at 17 of 48 sites of Ni and 12 of 44 of Ir, against 4% of all others.", "The gradients are those of the magnetic state, whose order, uneven filling of the orbitals or slight distortion can give a site a gradient or an asymmetry that the structure's symmetry forbids. Where it makes a site's atoms differ, the largest is given. An NQR line leaves out the hyperfine field of that order, which would split it.", "The remaining notes are on the crystal's structure and ground state.", "r²SCAN puts the magnetic metals Cr, Fe and Co too low in energy beside many of their compounds, so one that has been made can seem unstable, most of all where that element is among its competing phases.", "r²SCAN can give a metal moments that are too large, or that the real one lacks, and can choose the wrong order."], "caution": "Some of these results are doubtful; see the notes after them.", "structure": {"cell": {"a": 3.504, "b": 10.471, "c": 3.518}, "sites": [["Co", "2a", 0, 0, 0], ["Co", "4i", 0, 0.3336, 0], ["Co", "4j", 0, 0.1668, 0.5], ["Ni", "2c", 0.5, 0, 0.5]], "relaxed_in": "r²SCAN", "starting_structure": "a calculated one from the Alexandria database"}, "values": {"sites": {"Co1": {"Vzz_1e21_V_per_m2": -0.74, "asymmetry": 0.3, "Vzz_axis": "along b", "isotope": "59Co", "quadrupole_coupling_size_MHz": 7.54, "highest_NQR_line_MHz": 1.6}, "Co2": {"Vzz_1e21_V_per_m2": -0.48, "asymmetry": 0.42, "Vzz_axis": "along a", "isotope": "59Co", "quadrupole_coupling_size_MHz": 4.84, "highest_NQR_line_MHz": 1.02}, "Co3": {"Vzz_1e21_V_per_m2": 0.74, "asymmetry": 0.46, "Vzz_axis": "along b", "isotope": "59Co", "quadrupole_coupling_size_MHz": 7.55, "highest_NQR_line_MHz": 1.58}, "Ni": {"Vzz_1e21_V_per_m2": -1.16, "asymmetry": 0.22, "isotope": "61Ni", "quadrupole_coupling_size_MHz": 4.53, "highest_NQR_line_MHz": 2.28}}}, "ground_state": {"method": "r²SCAN", "program": "our DFT code", "energy_above_hull_meV_per_atom": 20, "magnetic_order": "ferromagnetic"}, "notes_on_the_results": {"notes": ["At Co2, a coarser mesh of k-points changes the gradient by 7%.", "By Löwdin's projections, Co1's d orbitals hold 7.74 electrons, and dxy + dx²−y² − (dxz + dyz)/2 − dz² is −0.02, with z along the axis of Vzz; Co2's d orbitals hold 7.75 electrons, and dxy + dx²−y² − (dxz + dyz)/2 − dz² is −0.01, with z along the axis of Vzz; Co3's d orbitals hold 7.76 electrons, and dxy + dx²−y² − (dxz + dyz)/2 − dz² is +0.03, with z along the axis of Vzz. These counts move charge from anions to cations, so they compare only between sites with like neighbours, and to about 0.03 electron. A positive imbalance makes Vzz more positive, but uneven p orbitals, which aren't counted, often outweigh it.", "At Ni, a coarser mesh of k-points may change the gradient by up to a quarter, or by 0.04 × 10²¹ V/m² where it is small."]}, "run_times": {"this_property": ["Our DFT code, r²SCAN single point with electric field gradients, 2 runs (6 atoms, spin-polarised): 67 s (2,808 k-points) and 2.4 min (6,144 k-points) on 16 vCPUs (AMD EPYC).", "Our DFT code, r²SCAN single point (6 atoms, 1,344 k-points, spin-polarised): 2.4 min on 4 vCPUs (AMD EPYC).", "Together these used 66 vCPU-minutes."]}}